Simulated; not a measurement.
{"formula": "RhIr5Al6", "space_group": "Cmmm", "property": "Mössbauer parameters", "of": {"nucleus": "193Ir"}, "method": {"name": "r²SCAN", "program": "dft", "known_error": "These runs use's own PAW data, which differ from the ground state's."}, "notes": ["Spin–orbit coupling is left out, which can move the gradients at and beside Ir. In our tests it moved some heavy elements' by next to nothing, and Bi's in Bi₂Se₃ by over half."], "caution": "Some of these results are doubtful; see the notes after them.", "values": {"sites": {"Ir1": {"isomer_shift_mm_per_s": -0.47, "quadrupole_splitting_mm_per_s": -0.61, "Vzz_1e21_V_per_m2": -3.98, "asymmetry": 0.02, "Vzz_axis": "along c"}, "Ir2": {"isomer_shift_mm_per_s": -0.47, "quadrupole_splitting_mm_per_s": 0.35, "Vzz_1e21_V_per_m2": 2.25, "asymmetry": 0.31, "Vzz_axis": "along c"}, "Ir3": {"isomer_shift_mm_per_s": -0.54, "quadrupole_splitting_mm_per_s": 0.15, "Vzz_1e21_V_per_m2": 0.98, "asymmetry": 0.01, "Vzz_axis": "along c"}}, "mean_isomer_shift_mm_per_s": -0.5}, "structure": {"cell": {"a": 4.23, "b": 12.687, "c": 5.983}, "sites": [["Rh", "2a", 0, 0, 0], ["Ir", "2d", 0, 0, 0.5], ["Ir", "4i", 0, 0.3334, 0], ["Ir", "4j", 0, 0.3332, 0.5], ["Al", "4l", 0, 0.5, 0.2483], ["Al", "8n", 0, 0.166, 0.249]], "relaxed_in": "r²SCAN", "starting_structure": "a calculated one from the Alexandria database"}, "ground_state": {"method": "r²SCAN", "program": "dft", "energy_above_hull_meV_per_atom": 0, "magnetic_order": "none"}, "notes_on_the_results": {"notes": ["The parameters are for atoms at rest. Velocities are for the γ ray of 73 keV. The splitting has the sign of eQVzz, for the ground level's tabulated quadrupole moment Q of +751 mb (Stone, IAEA, INDC(NDS)-0833, 2021). A site's number counts its element's sites in the structure's order.", "At Ir1, a coarser mesh of k-points changes the quadrupole splitting by 0.03 mm/s.", "By Löwdin's projections in the DFT code, Ir1's d orbitals hold 8.21 electrons, and dxy + dx²−y² − (dxz + dyz)/2 − dz² is −0.07, with z along the axis of Vzz; Ir2's d orbitals hold 8.21 electrons, and dxy + dx²−y² − (dxz + dyz)/2 − dz² is +0.04, with z along the axis of Vzz; Ir3's d orbitals hold 8.19 electrons, and dxy + dx²−y² − (dxz + dyz)/2 − dz² is +0.01, with z along the axis of Vzz. These counts move charge from anions to cations, so they compare only between sites with like neighbours, and to about 0.03 electron. A positive imbalance makes Vzz more positive, but uneven p orbitals, which aren't counted, often outweigh it.", "The isomer shift is against Ir metal, from the density at the nucleus by a straight line that is fitted to the measured shifts of 7 sites. So few sites make the known error itself unsure, and five of them are complex ions, which we calculated in salts of our own choice."]}, "run_times": {"this_property": ["r²SCAN single point with electric field gradients (12 atoms, 1,152 k-points): 45 s on 4 vCPUs (Intel Xeon).", "r²SCAN single point with electric field gradients on a coarser k-mesh as a check (12 atoms, 540 k-points): 39 s on 4 vCPUs (Intel Xeon).", "r²SCAN single point (12 atoms, 540 k-points): 33 s on 4 vCPUs (AMD EPYC).", "Together these used 7.8 vCPU-minutes."]}}